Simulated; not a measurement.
{"property": "core-level binding energies and their shifts (XPS)", "surface": "bare monoclinic ZrO₂(-111)", "species": "BCl3 (boron trichloride), adsorbed whole. Its B is bonded to 1 O of the surface; 2 of its Cl are each bonded to 1 Zr of the surface.", "structure_from": "r²SCAN+rVV10 in our DFT code relaxed it, after a search with a learned potential. It's the lowest structure found in which the adsorbate stays whole, and its reactions, which may lead lower, weren't searched for. In that functional it lies at -2.87 eV from the clean slab and the free adsorbate.", "series": ["Core levels after adsorption of chlorinating gases on bare monoclinic ZrO₂(-111), changing the gas", "Core levels after adsorption of compounds of B on bare monoclinic ZrO₂(-111), changing the ligands", "Core levels after adsorption of the compounds MCl3 on bare monoclinic ZrO₂(-111), changing the central atom M", "Core levels after adsorption of BCl3 on bare oxides, changing the oxide", "Core levels after adsorption of BCl3 on monoclinic ZrO₂(-111), changing how the surface is ended"], "slab": "The slab was cut from the bulk crystal, with 3 trilayers, of which the lowest is held. Its back is bare and relaxed. Here its cell has 72 O, 36 Zr, B and 3 Cl in all, on 1.33 nm², which makes 0.75 of the added species per nm².", "definition": "A binding energy is the energy that takes one electron out of that atom's core shell, with the other electrons relaxed and the nuclei held, as in the main line of an X-ray photoelectron spectrum (XPS). It counts from the clean face's vacuum level, with the substrate's own lines held where they are on the clean face, as spectra are aligned in practice. A measured spectrum counts from the sample's Fermi level, and so lies several eV lower, so it's the distances between the lines here, the substrate's included, that compare with one. A shift is this line less the other, so that a positive one is a higher binding energy. Its initial-state part is the change in the depth of the shell's Kohn–Sham level without a hole, and its final-state part is the rest, which is negative where the hole is better screened. Satellites, multiplets and vibrations are left out.", "method": "Plane-wave PAW DFT in VASP 6.6.1, in r²SCAN, HSE06 and PBEsol, all on that one structure, with a cutoff of 450 eV, real-space projectors, Gaussian smearing of 0.05 eV, the Γ point, and the Coulomb kernel cut off across the vacuum. The PAW files are O, Zr_sv, B and Cl_GW. Each energy is the difference of two self-consistent total energies, with and without the hole (ΔSCF). The hole is spherical and has no spin, and the rest of the core is frozen. The runs have no spin. The electron leaves the slab. Our own classical correction turns the thin slab, with a hole in every cell, into a thick solid with one hole. It treats the hole as a charge in a layered dielectric (after Komsa and Pasquarello, Phys. Rev. Lett. 110, 095505, 2013), whose permittivity is the slab's own answer to a field in r²SCAN. With a hole the bands' fillings are held, with few or no empty bands, so VASP's warnings of too few bands and of their order are expected. The energy is minimised until a step gains under 3 meV, or for at most 16 steps (twice, if those still gain over 30), in PBEsol from the ground state's orbitals, and then in each other functional from the last one's. That aims at the state which grows out of the ground state, though where the hole pulls an empty level down, electrons can drift into it. Charges are Bader's, from critic2, and count the hole's own. They're only a rough guide to a shift, since a hole makes its atom's basin swell, and the border between two atoms of one element moves easily. So a species' gain of Bader electrons overstates what the hole draws from the slab, most of all where its atom is bonded to the surface. A bond here is a distance within about 0.4 Å of the sum of two covalent radii.", "scale": "The calculation gives only differences, so each functional is made to match one measured line of each element, which no shift depends on: B 1s at 199.98 eV in BCl3 gas (as given by Beach, 1985); Cl 2p3/2 at 207.39 eV in HCl gas (as given by Beach, 1985); Zr 3d5/2 at 178.8 eV from the Fermi level in zirconium (as given by the X-Ray Data Booklet), with HSE06 made to match r²SCAN on ZrCl4 gas instead; O 1s at 539.9 eV in H2O gas (as given by Ozaki et al., 2016). ", "known_errors": "Our lab check was on OH, water and small molecules on oxides, half of them on TiO₂. r²SCAN missed 14 measured shifts between two lines of one element in one sample by 0.30 eV on average, or 11% of their mean size (HSE06 by 0.31 eV and PBEsol by 0.29 eV), and by 1.1 at most, and had the right sign in 14 of the 14 of 0.2 eV or more. It missed 4 distances between lines of unlike elements by 0.34 eV on average, or 0.16% (HSE06 by 0.26 eV and PBEsol by 0.53 eV), and by 0.5 at most. That met our own marks. It had no case like this one, with such a species on this sort of substrate, so these values' errors may be larger. A transition metal's own line in a compound is less sure: r²SCAN missed 6 measured shifts of Ti, Cr, Fe and Co between gases by 0.45 eV on average, or 18% (HSE06 by 0.30 eV). The scale of Zr is set in a metallic crystal, and carries over to other materials less well. On such scales r²SCAN's binding energies of gases were off from measurements by -0.1 to +0.1 eV for Sn, -1.2 to -0.3 eV for Ti, -1.1 to -0.3 eV for Cr, +0.3 to +0.4 eV for Fe and +0.2 to +0.9 eV for Co (at most 0.3%), and no other element was tested. A distance between such a line and another element's has that error too, and shifts between like compounds should be surer. On the molecules by which we chose the PAW files, r²SCAN's shifts differed on average from those of all-electron PySCF, whose whole core relaxes, by 0.10 eV for B (3%; 5 molecules; 0.12 eV in the final-state part alone), 0.09 eV for Cl (3%; 7 molecules; 0.03 eV in the final-state part alone), 0.05 eV for Zr (2%; 4 molecules; 0.05 eV in the final-state part alone) and 0.03 eV for O (2%; 8 molecules; 0.05 eV in the final-state part alone). In tests on a few insulators and semiconductors, a line moved by 0.03 eV on average and 0.16 at most with the holes twice as far apart, at the same coverage (21 holes, in PBEsol); by 0.03 eV on average and 0.10 at most with a thicker slab (9 holes, in PBEsol); by 0.01 eV on average and 0.08 at most with a finer k-mesh (15 holes, in PBEsol); by 0.03 eV on average and 0.13 at most with a cutoff of 600 eV and exact projectors (9 holes, in r²SCAN). Between our thin slabs of one compound, the distance of the substrate's own lines from each other varies by up to about 0.4 eV (0.7 in SrTiO₃). No shift of a surface species from a free molecule was checked against measurements, and such a one also has the error of the face's vacuum level. The lines are for this coverage, and include the field of the species in the other cells. In three PBEsol tests outside metals, a quarter of the coverage moved a line by 0.14 to 0.37 eV, or 14 to 27% of the species' change to the vacuum level. A line also depends on its structure: bonds 0.02 Å shorter moved one molecule's Hf 4f by 0.22 eV.", "substrate": {"about": "Its own lines are of a hole on one atom near the clean slab's middle, which is only 4 Å under its outermost atoms, moved by their initial-state shifts to the mean of that element's atoms there.", "binding_energy_eV": {"Zr 3d5/2": {"r²SCAN": 186.73, "HSE06": 186.76, "PBEsol": 186.43}, "O 1s": {"r²SCAN": 535.15, "HSE06": 535.18, "PBEsol": 535.34}}, "standard_deviation_of_those_atoms'_levels_in_r²SCAN_eV": {"Zr": 0.09, "O": 0.29}, "electronic_permittivity_in_the_slab's_middle_in_r²SCAN": 4.9, "change_of_the_vacuum_level_from_the_clean_face's_in_r²SCAN_eV": 0.71}, "lines": [{"line": "B 1s", "atom": "B1", "which_is": "B in BCl3, bonded to 3 Cl, and to O of the surface", "atoms_like_it_with_itself": 1, "bond_lengths_ang": {"Cl": [1.8, 1.95, 2.01], "surface O": [1.37]}, "height_over_the_clean_face's_outermost_heavy_atom_ang": 1.3, "binding_energy_eV": {"r²SCAN": 197.64, "HSE06": 197.63, "PBEsol": 197.66}, "shifts": [{"from": "free BCl3's B bonded to 3 Cl", "eV": {"r²SCAN": -2.34, "HSE06": -2.35, "PBEsol": -2.32}, "initial-state_part_in_r²SCAN_eV": -0.96, "final-state_part_in_r²SCAN_eV": -1.38}], "in_r²SCAN": {"bader_charge_without_and_with_the_hole_e": [2.12, 1.11], "species'_gain_of_bader_electrons_with_the_hole": 0.48, "correction_for_the_hole's_images_already_included_eV": 2.55}}, {"line": "Cl 2p3/2", "atom": "Cl2", "which_is": "Cl in BCl3, bonded to B, and to Zr of the surface", "atoms_like_it_with_itself": 2, "bond_lengths_ang": {"B": [2.01], "surface Zr": [2.75]}, "height_over_the_clean_face's_outermost_heavy_atom_ang": 1.3, "binding_energy_eV": {"r²SCAN": 203.99, "HSE06": 204.01, "PBEsol": 204.02}, "shifts": [{"from": "free BCl3's Cl bonded to B", "eV": {"r²SCAN": -2.89, "HSE06": -2.88, "PBEsol": -2.85}, "initial-state_part_in_r²SCAN_eV": -1.11, "final-state_part_in_r²SCAN_eV": -1.78}], "in_r²SCAN": {"bader_charge_without_and_with_the_hole_e": [-0.68, 0.02], "species'_gain_of_bader_electrons_with_the_hole": 0.2, "range_of_the_like_atoms'_initial-state_shifts_from_this_one_eV": [0.0, 0.16], "correction_for_the_hole's_images_already_included_eV": 2.51}}, {"line": "Cl 2p3/2", "atom": "Cl3", "which_is": "Cl in BCl3, bonded to B", "atoms_like_it_with_itself": 1, "bond_lengths_ang": {"B": [1.8]}, "height_over_the_clean_face's_outermost_heavy_atom_ang": 2.6, "binding_energy_eV": {"r²SCAN": 204.07, "HSE06": 204.08, "PBEsol": 204.09}, "shifts": [{"from": "free BCl3's Cl bonded to B", "eV": {"r²SCAN": -2.81, "HSE06": -2.81, "PBEsol": -2.78}, "initial-state_part_in_r²SCAN_eV": -1.58, "final-state_part_in_r²SCAN_eV": -1.23}], "in_r²SCAN": {"bader_charge_without_and_with_the_hole_e": [-0.72, 0.04], "species'_gain_of_bader_electrons_with_the_hole": 0.16, "correction_for_the_hole's_images_already_included_eV": 2.7}}, {"line": "Zr 3d5/2", "atom": "Zr4", "which_is": "surface Zr bonded to 6 O, and to Cl of the species", "atoms_like_it_with_itself": 2, "bond_lengths_ang": {"O": [2.1, 2.13, 2.14, 2.14, 2.16, 2.21], "species Cl": [2.75]}, "height_over_the_clean_face's_outermost_heavy_atom_ang": -1.3, "binding_energy_eV": {"r²SCAN": 186.8, "HSE06": 186.85, "PBEsol": 186.47}, "shifts": [{"from": "the substrate's own line", "eV": {"r²SCAN": 0.07, "HSE06": 0.08, "PBEsol": 0.04}, "initial-state_part_in_r²SCAN_eV": 0.06, "final-state_part_in_r²SCAN_eV": 0.01}], "in_r²SCAN": {"bader_charge_without_and_with_the_hole_e": [2.63, 2.66], "range_of_the_like_atoms'_initial-state_shifts_from_this_one_eV": [0.0, 0.06], "correction_for_the_hole's_images_already_included_eV": 2.19}}, {"line": "O 1s", "atom": "O5", "which_is": "surface O bonded to 2 Zr, and to B of the species", "atoms_like_it_with_itself": 1, "bond_lengths_ang": {"Zr": [2.12, 2.21], "species B": [1.37]}, "height_over_the_clean_face's_outermost_heavy_atom_ang": 0.0, "binding_energy_eV": {"r²SCAN": 535.97, "HSE06": 535.98, "PBEsol": 536.09}, "shifts": [{"from": "the substrate's own line", "eV": {"r²SCAN": 0.82, "HSE06": 0.8, "PBEsol": 0.75}, "initial-state_part_in_r²SCAN_eV": -0.02, "final-state_part_in_r²SCAN_eV": 0.84}], "in_r²SCAN": {"bader_charge_without_and_with_the_hole_e": [-1.5, -0.9], "correction_for_the_hole's_images_already_included_eV": 2.38}}], "agreement_of_the_functionals": {"shifts_whose_sign_they_agree_on": 4, "shifts_whose_sign_they_disagree_on": 0, "other_shifts_within_0.1_eV_of_zero_in_one_or_more": 1, "their_mean_span": "0.04 eV, or 2% of the shifts' mean size"}, "clean_face's_top_atoms'_binding_energies_in_r²SCAN_eV": ["O bonded to 2 Zr, 0.0 Å deep: 534.21", "Zr bonded to 6 O, 1.4 Å deep: 186.75", "O bonded to 3 Zr, 0.4 Å deep: 534.88", "Zr bonded to 7 O, 1.4 Å deep: 186.50", "O bonded to 4 Zr, 2.1 Å deep: 535.05", "O bonded to 3 Zr, 0.9 Å deep: 534.73", "O bonded to 3 Zr, 2.5 Å deep: 534.99"], "structure": {"about": "In Å, with z along the outward normal. The atoms with lines are numbered, and the rest of the species and the slab's nearest atoms follow.", "cell_ang": [[11.97, 0.0, 0.0], [-4.981, 11.115, 0.0], [0.0, 0.0, 22.0]], "atoms": ["B1 0.00 0.00 0.00", "Cl2 1.16 1.64 -0.04", "Cl3 0.67 -1.08 1.28", "Zr4 1.37 2.51 -2.63", "O5 -0.15 -0.49 -1.27", "Cl -1.77 0.66 0.48", "O -0.65 1.94 -2.50", "Zr 0.87 -1.46 -2.86", "O 1.80 0.52 -3.25", "O 2.55 4.11 -3.42", "O 0.23 4.30 -2.35", "O 3.39 2.13 -1.98", "O 1.00 2.47 -4.81", "Zr -1.95 0.38 -2.21", "O -0.94 -0.58 -3.73", "O -0.39 -3.04 -2.37", "O 2.66 -1.50 -1.79", "O -3.03 2.27 -1.81", "O -3.06 -1.57 -1.85", "Zr 2.15 0.65 -5.35", "Zr -1.80 3.78 -2.49", "Zr 2.30 4.09 -5.58", "Zr 1.45 6.00 -2.72", "Zr 3.87 0.08 -2.46", "Zr 4.47 4.04 -2.22", "O 3.44 2.22 -5.52"]}, "run_times": ["the ground state of a slab in VASP, in PBEsol and then r²SCAN and then HSE06, with its answer to a field (112 atoms): 2,590 s on 16 vCPUs (AMD EPYC).", "a core hole of a slab in VASP, in PBEsol and then r²SCAN and then HSE06, 5 runs (112 atoms): 1,326 to 2,629 s each on 16 vCPUs (AMD EPYC, Intel Xeon)."]}